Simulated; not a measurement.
{"formula": "PrAuIn", "space_group": "P-62m", "property": "orbital make-up of the electronic states", "method": {"name": "r²SCAN, with Löwdin's projections of the states", "program": "our DFT code", "known_error": "In our tests on 61 crystals, our DFT code and VASP agreed within 0.05 eV on a centre and 1 point on a share nine times in ten, but another choice of orbitals often changes a share by 10 to 60% of itself, and typically moves a centre by 0.1 eV, or by 0.3 for an early metal's d and 0.7 for a metal's p."}, "notes": ["Our DFT code projects the states on free atoms' orbitals, made orthogonal by Löwdin's method, and our own script averages over energy, so counts and shares are approximate.", "A shell's centre is the mean energy of the middle 80% of its filled states, over all its element's atoms, and its marks are the means around their 10% and 90% points. Its count includes its share of the bonds, so a formally empty shell has one too.", "Energies are from the Fermi level, and states are counted down to −12 eV, or −17 for Pr 5d, In 5s and In 5p. A shell may have gaps between its marks, so its centre is a mean and needn't be a level. Weight in a distant band can pull a mark far out, and the centre too.", "Densities of states are of both spins, and are converged to about 5%, except beside narrow peaks and in dips. Those at the Fermi level are averaged over about 0.1 eV, so beside a steep edge they take in its tail.", "The rest of the states lies in shells that aren't named, such as most elements' outer s, or in no orbital, as between the atoms. Most metals' empty p shells aren't projected on, so their neighbours' counts and shares take in part of that weight.", "The d shell of Pr is wide enough to take in part of the neighbours' states, so its weight in the filled states and at the Fermi level can be too high.", "These states are calculated without spin–orbit coupling, which would split Au 5d and In 5p.", "The remaining notes are on the crystal's structure and ground state.", "Pr is calculated as trivalent, with its 4f electrons held in the core, so their moment and levels are left out. Its PAW file is pslibrary's, regenerated with an added f projector that was set by agreement with VASP.", "The ground state's values with spin–orbit coupling are our DFT code's without it, plus the changes that VASP finds in r²SCAN, since our DFT code can't add it with our PAW files that hold 4f electrons in the core."], "caution": "The crystal's structure or ground state is in some doubt; see the notes after the results.", "structure": {"cell": {"a": 7.801, "c": 4.226}, "sites": [["Pr", "3f", 0.411, 0, 0], ["Au", "1a", 0, 0, 0], ["Au", "2d", "1/3", "2/3", 0.5], ["In", "3g", 0.7503, 0, 0.5]], "relaxed_in": "r²SCAN", "starting_structure": "a measured one from the Crystallography Open Database"}, "values": {"filled_shells": {"Pr 5d": {"electrons_per_atom": 2.2, "centre_eV": -2.35, "lower_mark_eV": -5.9, "upper_mark_eV": -0.3}, "Au 5d": {"electrons_per_atom": 9.5, "centre_eV": -5.06, "lower_mark_eV": -5.6, "upper_mark_eV": -4.4}, "In 5s": {"electrons_per_atom": 1.2, "centre_eV": -5.7, "lower_mark_eV": -8.0, "upper_mark_eV": -2.2}, "In 5p": {"electrons_per_atom": 2.3, "centre_eV": -2.45, "lower_mark_eV": -5.9, "upper_mark_eV": -0.4}}, "states_at_the_fermi_level_per_eV_per_atom": 0.48, "mean_states_per_eV_per_atom_in_ranges_from_the_fermi_level": {"−1.5 to 0 eV": 0.58, "−0.3 to 0 eV": 0.54, "0 to 0.3 eV": 0.41, "0 to 1.5 eV": 0.56}, "shares_at_the_fermi_level_percent": {"Pr 5d": 50, "In 5p": 30, "Au 5d": 4, "In 5s": 2, "the rest": 14}, "states_at_the_fermi_level_per_eV_per_atom_of_its_element": {"Pr 5d": 0.72, "Au 5d": 0.064, "In 5s": 0.022, "In 5p": 0.43}}, "ground_state": {"method": "r²SCAN", "program": "our DFT code", "energy_above_hull_meV_per_atom": 0, "magnetic_order_without_4f_moments": "none"}, "notes_on_the_results": {"notes": ["Within 1.5 eV of the Fermi level the density of states, per eV and atom and averaged over about 0.1 eV, is highest (0.82) at +1.25 eV. Within 1.5 eV of the Fermi level it is lowest (0.35) at the lower end of that range.", "The remaining notes are on the crystal's structure and ground state.", "Learned potentials relaxed some other structures of this formula and put them higher, and DFT didn't calculate them, so one may still be lower."]}, "run_times": {"this_property": ["Our DFT code, r²SCAN single point with density of states (9 atoms, 324 k-points, 1,600-point k-mesh for the density of states): 33 s on 16 vCPUs (AMD EPYC)."]}}